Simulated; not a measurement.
{"film": "amorphous In–Ga–Zn oxide (In:Ga:Zn = 3:1:2)", "defect": "an oxygen vacancy", "method": "Plane-wave PAW DFT in VASP 6.6.1, with the potentials In_d, Ga_d_GW, Zn, O and H, at 450 eV, in a periodic amorphous cell of about 72 metal atoms, made self-consistent at the one k-point (¼, ¼, ¼). Each run begins with a rough one in PBEsol, which in a charged cell gives a BRMIX warning, as it starts from neutral atoms. Every run is a single point at a structure that r²SCAN relaxed in our DFT code, in a cell that a learned potential had quenched. A defect's structure is a minimum from a search about one site. It needn't be the lowest there, nor its charge the stable one. The cell has one defect for about 100 O, and a uniform background cancels any charge. Its O are matched to the perfect film's by the least movement, which also names any vacant site, and a distance from the defect is from the nearest of that site and its H. The O K edge is the absorption of X-rays by one O's 1s electron, in the dipole approximation, as the mean of three polarisations. The cell is made self-consistent, without spin, with a whole 1s electron or half of one taken from that O and from the cell, in the meta-GGA r²SCAN or LAK. With that density held, the empty levels are found at four special k-points. A line's energy is its level, plus the cost in total energy of the whole hole in the same functional, plus one constant for each method, which puts crystalline ZnO's highest peak at 537.6 eV, the median of seven published spectra, which span 1.1 eV. Lines are Gaussians, 1 eV wide at half height, and there are no vibrations or excitations of a second electron. Everything is for 528 to 548 eV. The edge is where the cross-section first reaches 0.25 Mb, the mean energy is weighted by it, and a peak is a maximum that stands out by 3% of the highest. An initial-state shift is the depth of r²SCAN's 1s level with no hole, less the mean in the perfect cell. For that, the levels of the half of the atoms that lie furthest from the defect are aligned with the perfect cell's. The O is the hydroxyl's, or at a vacancy the one within 4 Å whose level the vacancy changes most, up or down. It's compared with the O at the same site of the perfect film. A film's spectrum would be the mean over all its O. The initial-state shifts aren't corrected for the charged defect's periodic images or background. In, Ga and Zn count as bonded to O within 2.65, 2.35 and 2.5 Å, and to H within 2.45, 2.2 and 2.25, and H to O within 1.3.", "film's_making": "The film is modelled by 7 cubic, periodic and stoichiometric cells of 168 atoms, with no surface and no hydrogen of their own. A learned potential cooled each from a melt, at 10 K/ps from 1,900 to 700 K, at no pressure. 1 more of this film's cells was dropped for beginning to crystallise. r²SCAN relaxed the cells to zero pressure, though a cube keeps a shear stress of about 1 GPa, and aged them: it put a vacancy (neutral, and +2) or a proton at each O, or a hydride beside each metal atom, relaxed, undid that and relaxed again, and kept any form that was over 0.04 eV lower with no O–O or metal–metal bond. A wider search can still find lower ones. A sputtered or ALD film isn't made so, and its structure may differ.", "known_errors": "At three sites in r²SCAN with a whole hole, a 3×3×3 mesh in place of the four k-points changed the cross-section by 1% on average, and moved the edge and peaks by at most 0.1 eV, though a faint peak can come or go. No larger cell was tried, and no second code has repeated a spectrum.", "lab_check": "Six measured peaks of crystalline β-Ga₂O₃, In₂O₃ and Mg(OH)₂ were compared with our nearest ones. On the scale that we had fixed beforehand, from the highest peaks of ZnO and MgO, r²SCAN's with a whole hole were 1.0 eV off on average, or 30% of the peaks' spacing, which misses our bar of 15%. That matched different peaks of MgO, so after seeing the spectra we set the scale here on ZnO alone. On it the miss is 0.5 eV (15%) with a whole hole in either functional, which is no fresh test. Half a hole does as well on the oxides, but gives no separate first peak in the hydroxide. The heights weren't checked, and we found no measured spectrum of a film like these or of a defect.", "series": "O K edges: oxygen vacancies in amorphous In–Ga–Zn oxide (In:Ga:Zn = 3:1:2)", "cell": {"name": "cell 2, site 140, from a later search", "atoms_with_no_defect": "In36 Ga12 Zn24 O96", "side_Å": 12.87, "film's_density_g/cm³": 6.19}, "charge": "+2", "metals_about_the_vacant_site_in_the_perfect_film": "In2GaZn", "atoms_within_4_Å_of_the_defect_or_described_below,_by_their_numbers_in_this_cell,_xyz_in_Å": "the vacant site: 0.00 0.00 0.00; O 87: -0.76 1.08 0.66; In 35: -0.06 -0.79 1.78; Ga 36: 0.07 1.77 -0.82; O 151: 0.59 -2.28 0.35; O 106: -1.97 -1.28 0.98; In 0: -2.55 0.37 -0.26; O 122: 1.69 1.32 -1.60; O 132: -1.41 1.31 -1.98; O 156: 0.22 -1.24 -2.58; In 20: -1.13 -2.57 -0.85; O 153: 2.07 1.72 1.43; Zn 59: 2.97 1.09 -0.12; O 129: -2.61 -1.31 -1.67; O 73: 3.24 -0.92 0.20; Zn 60: 2.31 -2.44 -0.55; Zn 64: -1.32 2.08 2.35; Zn 62: 1.83 -0.14 -2.88; O 121: -0.21 0.65 3.38; O 138: 1.89 -1.00 2.86; O 78: 0.49 3.51 -0.54; In 27: -1.63 -0.49 -3.41", "about_this_form": ["The film doesn't go back once this defect is undone, so its changes include a lasting rearrangement."], "O": "atom 132", "is": "the most changed O within 4 Å", "neighbours_(and_how_many_O_each_metal_has)": "Ga at 1.93 Å (4 O), Zn at 1.98 Å (4 O), In at 2.27 Å (5 O), In at 2.31 Å (6 O)", "from_the_defect_Å": 2.77, "in_the_perfect_film": "Ga at 1.95 Å (5 O), Zn at 1.97 Å (4 O), In at 2.17 Å (6 O), In at 2.43 Å (6 O)", "moved_from_there_Å": 0.32, "initial-state_shift_in_r²SCAN_eV": 0.77, "of_which_the_change_from_the_perfect_film_eV": 0.56, "absorption_in_the_perfect_film": {"cross-section_in_Mb_at_every_0.5_eV_from_528_eV": {"r²SCAN, whole hole": "0.00 0.00 0.00 0.00 0.00 0.01 0.03 0.09 0.21 0.47 0.77 0.83 0.82 0.97 0.93 0.82 0.87 0.96 1.01 0.89 0.75 0.64 0.60 0.63 0.66 0.58 0.47 0.37 0.30 0.27 0.26 0.27 0.31 0.32 0.31 0.29 0.29 0.29 0.30 0.33 0.36", "r²SCAN, half a hole": "0.00 0.00 0.00 0.00 0.01 0.03 0.08 0.15 0.27 0.52 0.73 0.76 0.78 0.87 0.85 0.87 0.97 1.14 1.19 1.10 1.01 0.90 0.83 0.88 0.87 0.77 0.64 0.50 0.41 0.36 0.34 0.36 0.38 0.38 0.36 0.34 0.33 0.33 0.35 0.37 0.38", "LAK, whole hole": "0.00 0.00 0.00 0.00 0.00 0.01 0.04 0.10 0.23 0.51 0.79 0.81 0.80 0.97 0.96 0.81 0.81 0.91 0.95 0.84 0.70 0.61 0.58 0.60 0.63 0.57 0.46 0.37 0.30 0.27 0.26 0.27 0.30 0.32 0.31 0.29 0.28 0.29 0.29 0.33 0.35"}, "peaks_in_eV_(and_Mb)": {"r²SCAN, whole hole": "533.3 (0.84), 534.7 (0.99), 536.9 (1.01), 539.9 (0.66), 544.4 (0.32)", "r²SCAN, half a hole": "536.9 (1.19), 539.7 (0.89), 544.2 (0.38)", "LAK, whole hole": "533.2 (0.83), 534.7 (1.01), 536.9 (0.96), 540.0 (0.63), 544.5 (0.32)"}, "edge_eV": {"r²SCAN, whole hole": 532.09, "r²SCAN, half a hole": 531.93, "LAK, whole hole": 532.05}, "mean_energy_eV": {"r²SCAN, whole hole": 538.27, "r²SCAN, half a hole": 538.52, "LAK, whole hole": 538.24}}, "absorption_with_the_defect": {"cross-section_in_Mb_at_every_0.5_eV_from_528_eV": {"r²SCAN, whole hole": "0.00 0.00 0.00 0.00 0.00 0.00 0.01 0.06 0.20 0.48 0.89 1.08 1.03 1.01 1.00 0.93 0.93 0.94 0.86 0.74 0.63 0.58 0.57 0.58 0.55 0.48 0.39 0.34 0.29 0.25 0.24 0.25 0.27 0.29 0.31 0.32 0.32 0.34 0.39 0.43 0.45", "r²SCAN, half a hole": "0.00 0.00 0.00 0.00 0.00 0.01 0.05 0.12 0.26 0.51 0.83 0.92 0.90 1.02 1.04 1.01 1.14 1.20 1.08 0.96 0.90 0.86 0.81 0.77 0.71 0.61 0.53 0.43 0.36 0.32 0.30 0.32 0.32 0.34 0.35 0.35 0.36 0.40 0.45 0.48 0.49", "LAK, whole hole": "0.00 0.00 0.00 0.00 0.00 0.00 0.02 0.08 0.24 0.55 0.94 1.05 0.97 0.96 1.00 0.96 0.92 0.86 0.79 0.68 0.58 0.55 0.54 0.54 0.52 0.46 0.39 0.35 0.29 0.25 0.24 0.25 0.26 0.28 0.31 0.32 0.32 0.34 0.40 0.43 0.44"}, "peaks_in_eV_(and_Mb)": {"r²SCAN, whole hole": "533.5 (1.08)", "r²SCAN, half a hole": "534.8 (1.06), 536.4 (1.21)", "LAK, whole hole": "533.4 (1.05), 534.9 (1.00)"}, "edge_eV": {"r²SCAN, whole hole": 532.12, "r²SCAN, half a hole": 531.97, "LAK, whole hole": 532.03}, "mean_energy_eV": {"r²SCAN, whole hole": 538.21, "r²SCAN, half a hole": 538.43, "LAK, whole hole": 538.17}}, "change_from_the_perfect_film_eV": {"edge": {"r²SCAN, whole hole": 0.02, "r²SCAN, half a hole": 0.04, "LAK, whole hole": -0.01}, "mean energy": {"r²SCAN, whole hole": -0.06, "r²SCAN, half a hole": -0.09, "LAK, whole hole": -0.06}}, "run_times": ["r²SCAN ground state, with core levels and field gradients, in VASP, 2 runs (167 to 168 atoms): 549 to 1,105 s each on 16 vCPUs (AMD EPYC).", "r²SCAN single point with a core hole, and its absorption at that density, in VASP, 2 runs (167 to 168 atoms): 1,878 to 2,358 s each on 16 vCPUs (Intel Xeon).", "r²SCAN single point with half a core hole, and its absorption at that density, in VASP, 2 runs (167 to 168 atoms): 1,719 to 1,993 s each on 16 vCPUs (Intel Xeon).", "LAK single point with a core hole, and its absorption at that density, in VASP, 2 runs (167 to 168 atoms): 2,629 to 3,082 s each on 16 vCPUs (AMD EPYC, Intel Xeon).", "LAK ground state, with core levels and field gradients, in VASP, 2 runs (167 to 168 atoms): 531 to 688 s each on 16 vCPUs (AMD EPYC, Intel Xeon)."]}